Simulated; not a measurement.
{"material": "amorphous SiO₂/largely crystalline HfO₂ with an oxide layer of 75% B and 25% Sm", "family": "dipole layers between amorphous silica and largely crystalline hafnia", "design": {"dopant": "Sm", "codopant": "B", "share": 75}, "added_cations_1e14_per_cm2": {"B": 5.44, "Sm": 1.81}, "method": "Learned potentials made this structure. NEP89 quenched the two films, and PET-MAD relaxed them, and then, with every mass set to 25 u, melted the middle of the stack at 5000 K, held it at 3200 K for 4.5 ps, cooled it to 1400 K in 9 ps and then to 100 K, and relaxed it. r²SCAN in our DFT code at 500 eV (PAW, Γ point, dipole correction) then relaxed it for up to 12 steps, towards 0.12 eV/Å. Atoms tagged 0 stayed where the potentials put them, and those tagged 2 moved as one body. The undoped stacks' and crystalline oxides' values were calculated beforehand in our DFT code, with the same PAW files. A threshold shift is the vacuum step of a blank, which is the same stack with a layer of HfO₂, less this stack's. The learned potential is poor for open 4f shells, so it melted Y in place of Sm, and only the DFT relaxation tells the two apart. There Sm is trivalent, with its 4f electrons held in the core, so their levels are left out of the gap.", "check_against_measurements": "This method missed its check: for six elements, differences between mean shifts were 0.32 V off, where 0.25 was allowed and predicting no change gives 0.44. That supports a large change's direction, and not its size. The other quantities are unchecked. No measured shift was compared for B. No measured shift was compared for Sm.", "limits": "There is no silicon channel, gate metal or fixed charge, and the layer was put at the interface by hand. The potentials have no explicit long-range electrostatics. PET-MAD's energies favour large dipoles more than r²SCAN's do, so it probably exaggerates differences between layers. The slab's free faces can set its gap. The melt's height is fixed by an assumed volume for each oxide, which the added thickness mostly repeats.", "note": "This is one small glass. Its step scatters from glass to glass by 0.6 to 1.2 V, depending on the layer, so only the mean of many is a prediction. A state's shares are as our DFT code divides it among the atoms, and another division would give other shares.", "caution": "Some of these results are doubtful; see the notes after them.", "zero_of_the_shifts": "The blank only adds HfO₂ to HfO₂, which should shift nothing, yet its vacuum step lies 0.26 ± 0.05 V from that of the stack with no layer, for an unknown cause. So the zero of these shifts is unsure by about that much, and those from the blank were mostly more negative than the measured ones. This layer's mean shift is negative from the blank and positive from the stack with no layer, so the calculation doesn't show which way it moves a threshold.", "threshold_shift_of_all_cells_V": {"mean": -0.208, "standard_error": 0.078, "cells": 127, "mean_from_the_stack_with_no_layer": 0.052}, "r2SCAN": {"vacuum_step_hafnia_less_silica_eV": -1.364, "slab_gap_eV": 4.285, "highest_filled_state_shares": {"Si": 0.01, "O": 0.95, "Hf": 0.02, "B": 0.02, "Sm": 0.01}, "lowest_empty_state_shares": {"Si": 0.0, "O": 0.38, "Hf": 0.62, "B": 0.01, "Sm": 0.0}, "threshold_shift_V": -0.241, "largest_force_left_eV_per_angstrom": 0.317, "dopants": {"B": {"effective_coordination_number": 3.08, "oxygen_bond_angstrom": 1.391, "share_of_its_oxygens_on_Si": 0.17, "share_of_its_oxygens_on_Hf": 0.72}, "Sm": {"effective_coordination_number": 4.21, "oxygen_bond_angstrom": 2.307, "share_of_its_oxygens_on_Si": 0.25, "share_of_its_oxygens_on_Hf": 0.75}}, "Si_O_Si_bridges": 43, "oxygens_on_one_Si": 10, "O_O_bonds": 0}, "structure_from_the_learned_potentials": {"cell_angstrom": [10.5, 10.5, 29.0], "elements": "Si Si O O Si O O Si O Si Si Si O O O O Si Si O O O O Si O O O O O Si O Si O O O O O Si O Si O Si O O O O O O O O O Si O Si Si Si Si O Si O O O O O Si Si O O O O O O Si O Hf O Hf O O O O O O O O O Hf O Hf Hf O O O O O O Hf Hf O Hf Hf O O O O O O Hf Hf O Hf Hf Hf O O Hf O Hf O O Hf O Hf O O Hf Hf O Hf O O O O O O Hf O O O O Hf O Hf O O B O O Sm B O O B O B O O O O B O Sm O O B", "tags": "01100001000110100010110101011010010101101011100000010111000111101101010122212111112121121221121211112112222111212221222222221211222111221122111111111111111111111111", "positions_angstrom": [[4.136, 7.156, 6.442], [6.868, 7.051, 13.338], [7.464, 3.048, 11.362], [8.192, 3.64, 8.761], [0.783, 10.255, 6.094], [3.46, 0.611, 9.127], [5.888, 6.121, 8.661], [0.43, 2.562, 15.306], [10.328, 5.417, 8.039], [1.398, 2.364, 6.588], [1.23, 7.497, 6.014], [4.295, 6.212, 11.756], [7.9, 7.093, 12.048], [1.045, 3.868, 6.164], [4.382, 4.726, 11.141], [9.166, 0.664, 8.96], [3.33, 0.616, 7.519], [4.938, 7.411, 9.058], [1.598, 2.632, 16.472], [4.761, 0.127, 6.98], [3.469, 0.753, 14.336], [10.207, 7.101, 20.108], [5.347, 4.935, 7.639], [2.843, 0.995, 11.916], [4.253, 4.158, 8.548], [4.526, 7.331, 10.6], [7.31, 9.97, 7.195], [1.448, 6.572, 9.937], [9.175, 6.566, 11.21], [4.71, 5.647, 6.323], [8.58, 3.588, 10.328], [0.608, 2.029, 7.969], [0.932, 1.259, 5.459], [1.05, 0.723, 10.153], [3.703, 7.352, 8.001], [10.274, 4.068, 15.249], [5.804, 9.42, 7.264], [2.68, 2.88, 10.157], [6.277, 1.956, 11.627], [8.168, 1.87, 6.814], [10.429, 1.56, 9.367], [9.794, 10.191, 6.691], [6.634, 8.576, 13.763], [1.251, 10.087, 13.548], [2.763, 6.441, 12.268], [0.265, 6.257, 5.57], [1.03, 7.616, 7.643], [5.348, 8.243, 6.196], [2.071, 10.156, 7.113], [5.714, 8.797, 8.767], [7.937, 3.423, 7.187], [9.945, 2.714, 10.378], [8.584, 0.428, 7.438], [2.563, 1.264, 10.337], [4.153, 3.559, 10.059], [1.45, 7.032, 11.504], [6.418, 3.913, 7.01], [10.377, 4.962, 6.477], [2.784, 7.264, 5.586], [4.514, 3.092, 15.264], [0.028, 6.525, 12.134], [8.889, 5.054, 10.819], [9.445, 5.653, 18.095], [0.256, 6.779, 8.808], [2.131, 0.916, 13.376], [5.186, 2.354, 10.468], [2.973, 2.084, 6.89], [9.517, 7.312, 9.756], [0.846, 8.879, 5.243], [5.565, 2.136, 13.122], [8.918, 4.305, 6.232], [4.823, 1.716, 14.491], [3.653, 0.341, 23.693], [10.272, 7.338, 22.229], [6.139, 2.089, 21.929], [0.947, 6.161, 18.797], [6.136, 5.588, 21.936], [0.802, 6.431, 16.811], [4.856, 0.295, 20.12], [7.168, 2.855, 19.095], [4.763, 3.743, 20.147], [8.436, 9.874, 15.664], [0.887, 9.087, 21.937], [9.795, 1.404, 15.554], [0.885, 5.589, 21.942], [1.091, 8.492, 16.626], [5.581, 0.688, 15.523], [2.36, 2.089, 23.321], [6.45, 6.208, 16.567], [8.901, 3.837, 23.698], [8.862, 2.094, 21.733], [7.653, 10.309, 20.064], [6.614, 5.987, 18.707], [3.615, 2.096, 21.737], [7.721, 7.781, 16.762], [10.272, 3.838, 22.226], [8.486, 1.475, 19.409], [8.254, 1.059, 17.404], [3.778, 1.943, 19.64], [0.967, 0.82, 18.366], [6.137, 9.088, 21.934], [4.694, 9.259, 17.8], [10.156, 2.51, 18.517], [3.613, 9.086, 21.74], [3.65, 3.838, 23.695], [8.859, 5.588, 21.741], [2.358, 5.587, 23.326], [3.72, 9.126, 19.51], [9.744, 7.87, 15.607], [8.372, 6.123, 19.719], [2.358, 9.087, 23.324], [9.418, 5.661, 16.024], [8.901, 0.341, 23.688], [8.9, 7.338, 23.699], [7.607, 9.087, 23.322], [7.692, 7.922, 20.034], [10.275, 0.339, 22.221], [6.46, 3.837, 23.747], [3.61, 5.588, 21.739], [7.609, 2.089, 23.318], [3.65, 7.338, 23.694], [5.025, 0.339, 22.223], [6.462, 0.34, 23.747], [1.21, 3.837, 23.753], [4.641, 5.48, 19.254], [7.607, 5.587, 23.324], [4.272, 2.394, 17.785], [4.122, 9.626, 16.028], [1.212, 0.339, 23.747], [1.21, 7.34, 23.757], [6.459, 7.339, 23.75], [10.319, 0.43, 19.981], [2.338, 10.18, 16.757], [1.872, 8.063, 18.511], [5.022, 3.838, 22.222], [8.861, 9.084, 21.739], [2.487, 0.243, 19.458], [4.571, 7.342, 20.054], [0.887, 2.09, 21.934], [5.022, 7.336, 22.223], [1.246, 2.181, 13.904], [3.268, 3.904, 16.643], [0.207, 4.293, 19.984], [1.831, 2.659, 19.234], [8.583, 8.527, 16.018], [3.109, 5.609, 15.554], [7.49, 6.219, 14.619], [7.978, 10.116, 13.329], [8.02, 9.121, 20.518], [6.936, 0.519, 11.703], [5.436, 6.366, 12.891], [0.586, 9.355, 12.542], [10.272, 10.116, 17.179], [0.569, 3.208, 19.271], [9.764, 9.382, 12.485], [1.426, 8.638, 11.708], [2.751, 5.177, 18.488], [2.717, 8.028, 15.423], [3.535, 6.874, 15.557], [7.673, 4.588, 16.475], [6.504, 2.723, 17.12], [4.831, 7.32, 15.812], [5.027, 4.852, 17.289], [9.166, 0.412, 16.466]]}, "structure_after_r2SCAN": {"cell_angstrom": [10.5, 10.5, 29.0], "elements": "Si Si O O Si O O Si O Si Si Si O O O O Si Si O O O O Si O O O O O Si O Si O O O O O Si O Si O Si O O O O O O O O O Si O Si Si Si Si O Si O O O O O Si Si O O O O O O Si O Hf O Hf O O O O O O O O O Hf O Hf Hf O O O O O O Hf Hf O Hf Hf O O O O O O Hf Hf O Hf Hf Hf O O Hf O Hf O O Hf O Hf O O Hf Hf O Hf O O O O O O Hf O O O O Hf O Hf O O B O O Sm B O O B O B O O O O B O Sm O O B", "tags": "01100001000110100010110101011010010101101011100000010111000111101101010122212111112121121221121211112112222111212221222222221211222111221122111111111111111111111111", "positions_angstrom": [[4.136, 7.156, 6.442], [6.782, 7.13, 13.186], [7.666, 2.919, 11.287], [8.192, 3.64, 8.761], [0.783, 10.255, 6.094], [3.46, 0.611, 9.127], [5.888, 6.121, 8.661], [1.238, 2.395, 15.104], [10.328, 5.417, 8.039], [1.398, 2.364, 6.588], [1.23, 7.497, 6.014], [4.217, 6.159, 11.692], [7.851, 7.478, 11.919], [1.045, 3.868, 6.164], [4.476, 4.682, 11.122], [9.166, 0.664, 8.96], [3.33, 0.616, 7.519], [4.938, 7.411, 9.058], [2.456, 2.286, 16.227], [4.761, 0.127, 6.98], [4.154, 0.397, 14.076], [11.207, 6.925, 19.735], [5.347, 4.935, 7.639], [3.145, 0.624, 11.748], [4.253, 4.158, 8.548], [4.414, 7.303, 10.559], [7.31, 9.97, 7.195], [1.402, 6.508, 9.942], [9.092, 6.694, 11.158], [4.71, 5.647, 6.323], [8.662, 3.679, 10.29], [0.608, 2.029, 7.969], [0.932, 1.259, 5.459], [1.05, 0.788, 10.219], [3.703, 7.352, 8.001], [11.254, 3.947, 15.06], [5.804, 9.42, 7.264], [2.802, 2.817, 10.296], [6.553, 1.751, 11.244], [8.168, 1.87, 6.814], [10.435, 1.586, 9.371], [9.794, 10.191, 6.691], [6.476, 8.618, 13.817], [1.72, 9.873, 13.632], [2.683, 6.258, 12.225], [0.265, 6.257, 5.57], [1.03, 7.616, 7.643], [5.348, 8.243, 6.196], [2.071, 10.156, 7.113], [5.714, 8.797, 8.767], [7.937, 3.423, 7.187], [10.069, 2.874, 10.289], [8.584, 0.428, 7.438], [2.605, 1.204, 10.355], [4.248, 3.51, 10.045], [1.41, 6.969, 11.501], [6.418, 3.913, 7.01], [10.377, 4.962, 6.477], [2.784, 7.264, 5.586], [5.077, 2.876, 14.824], [-0.072, 6.581, 12.102], [8.679, 5.181, 10.836], [10.459, 5.406, 17.79], [0.256, 6.779, 8.808], [2.71, 0.608, 13.301], [5.364, 2.347, 10.302], [2.973, 2.084, 6.89], [9.508, 7.372, 9.705], [0.846, 8.879, 5.243], [6.164, 1.631, 12.843], [8.918, 4.305, 6.232], [5.425, 1.445, 14.246], [4.707, 0.156, 23.287], [11.327, 7.154, 21.823], [7.193, 1.904, 21.523], [1.977, 6.05, 18.47], [7.191, 5.403, 21.53], [1.751, 6.35, 16.516], [5.887, 0.117, 19.713], [8.366, 2.844, 18.764], [5.805, 3.544, 19.744], [9.278, 9.643, 15.355], [1.942, 8.902, 21.531], [10.531, 1.323, 15.306], [1.939, 5.405, 21.536], [2.044, 8.381, 16.191], [6.391, 0.52, 15.174], [3.414, 1.905, 22.915], [7.311, 6.004, 16.198], [9.955, 3.653, 23.292], [9.916, 1.909, 21.328], [8.682, 10.138, 19.727], [7.584, 5.775, 18.348], [4.669, 1.911, 21.331], [8.824, 7.396, 16.268], [11.326, 3.654, 21.82], [9.539, 1.307, 19.094], [9.144, 0.792, 17.143], [4.785, 1.731, 19.259], [2.018, 0.653, 17.89], [7.192, 8.903, 21.528], [5.751, 9.096, 17.393], [11.164, 2.32, 18.142], [4.667, 8.902, 21.334], [4.705, 3.654, 23.29], [9.913, 5.403, 21.335], [3.413, 5.403, 22.92], [4.738, 8.938, 19.065], [10.753, 7.715, 15.104], [9.343, 5.898, 19.356], [3.413, 8.902, 22.918], [10.436, 5.581, 15.803], [9.956, 0.156, 23.282], [9.954, 7.154, 23.293], [8.662, 8.902, 22.916], [8.737, 7.736, 19.623], [11.33, 0.154, 21.815], [7.514, 3.653, 23.341], [4.664, 5.403, 21.333], [8.664, 1.905, 22.912], [4.704, 7.153, 23.288], [6.08, 0.154, 21.817], [7.516, 0.156, 23.341], [2.264, 3.652, 23.347], [5.624, 5.295, 18.903], [8.662, 5.402, 22.918], [5.268, 2.183, 17.401], [5.158, 9.242, 15.587], [2.267, 0.155, 23.341], [2.264, 7.156, 23.351], [7.514, 7.154, 23.344], [11.354, 0.273, 19.572], [3.332, 9.927, 16.406], [2.928, 7.894, 18.157], [6.076, 3.654, 21.816], [9.916, 8.9, 21.333], [3.514, 0.076, 19.033], [5.595, 7.169, 19.658], [1.942, 1.906, 21.528], [6.077, 7.152, 21.817], [2.003, 2.003, 13.697], [4.138, 3.653, 16.397], [1.223, 4.072, 19.64], [2.866, 2.505, 18.811], [9.585, 8.316, 15.569], [3.901, 5.336, 15.286], [7.554, 6.16, 14.179], [8.002, 10.102, 12.975], [9.067, 8.935, 20.121], [7.182, 0.309, 11.036], [5.36, 6.464, 12.782], [0.856, 9.344, 12.629], [11.217, 9.964, 16.763], [1.582, 3.011, 18.892], [10.072, 9.62, 12.557], [1.534, 8.559, 11.706], [3.729, 5.006, 18.164], [3.57, 7.759, 14.963], [4.307, 6.602, 15.31], [8.651, 4.524, 15.965], [7.559, 2.586, 16.798], [5.534, 7.049, 15.798], [5.978, 4.582, 16.92], [10.023, 0.206, 16.146]]}, "notes_on_the_results": {"known_limit": "Where our DFT code holds a lanthanide's 4f shell in the core, it uses pslibrary's PAW files with an added f projector. That projector was set by agreement with VASP, so a repeat in VASP isn't wholly independent. "}, "run_times": ["melt and quench of 2 cells with the learned potential PET-MAD, 64 runs (164 atoms): 2,184 to 7,458 s each on 4 vCPUs (AMD EPYC, Intel Xeon).", "r²SCAN relaxation in our DFT code, 128 runs (164 atoms): 127 to 865 s each on 16 vCPUs (AMD EPYC, Intel Xeon).", "HSE06 single point in our DFT code, 4 runs (164 atoms): 640 to 742 s each on 16 vCPUs (AMD EPYC, Intel Xeon)."]}